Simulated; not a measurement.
{"material": "amorphous Si₆₃Al₃₇ oxynitride with 43% N", "family": "silicate glasses and oxynitrides", "design": {"base": "Si", "second": "Al", "second_percent": 37, "third": null, "third_percent": 0, "fourth": null, "fourth_percent": 0, "nitrogen": 43}, "nominal_atomic_percent": {"Al": 14.84, "N": 25.76, "O": 34.14, "Si": 25.26}, "method": "One cell of this glass, which learned potentials quenched from the melt and DFT then relaxed. One cell's values scatter about the glass's. Springs kept the hot anions from pairing. So fast a quench leaves more disorder than a real glass has, and the composition may really crystallise or unmix. VASP then calculated the cells in r²SCAN+rVV10 at one k-point, without spin. A cell counts as relaxed if no force is over 0.15 eV/Å. A learned potential proposes how the ions follow a strain or a field, and directions in which it slides are pinned. That can leave one cell's modulus a fifth too high. The moduli are Voigt's averages, an upper bound. Neighbours are counted within 1.32 times the cation's usual distance to its three nearest anions, and their means are over the cations. The mean bond length averages each kind of bond's median. The formation energy is from the elements' crystals and molecules, whose runs had their own cutoff and k-meshes, with no correction. The electrons' responses are plain r²SCAN's. The spectrum is of independent electrons on a finer mesh, with the empty bands raised by HSE06's shift. Tauc's line is fitted where α is 30,000 to 200,000 per cm, and no gap is given where it ends well below the cells' lowest transitions. The index is at 633 nm, from ε∞ in a finite field, with that spectrum's dispersion.", "check_against_measurements": {"summary": "Against measurements on dense films and bulk glasses of oxides and oxynitrides, this method's mean error, and its root-mean-square error in a change, were: density 1% low and 5% (45 cases); Young's modulus 18% low and 21% (29 cases); index 1% high and 3% (34 cases); dielectric constant κ 3% low and 37% (76 cases); Tauc gap 13% low and 23% (31 cases, and 1 with no value). Over amorphous materials of all sorts, they were 1% high and 2% for 50 bond lengths, and 1% high and 13% for 53 coordination numbers. No formation energy or thermal conductivity was compared.", "properties": {"density": {"bar": "met", "least_change_taken_as_resolved": "12%"}, "Young's modulus": {"bar": "missed, with an error in a change of 21% (23% among films), against a bar of 11% and 64% for predicting no change", "least_change_taken_as_resolved": "26%"}, "refractive index": {"bar": "missed, with an error in a change of 4.1% among films, against a bar of 3.5% and 19% for predicting no change", "least_change_taken_as_resolved": "7%"}, "dielectric constant κ": {"bar": "missed, with an error in a change of 37% (45% among films), against a bar of 15% and 90% for predicting no change", "least_change_taken_as_resolved": "45%"}, "Tauc gap": {"bar": "missed, with an error in a change of 23%, against a bar of 9% and 39% for predicting no change", "least_change_taken_as_resolved": "26%"}, "mean bond length": {"bar": "missed, with an error in a change of 2.7% among films, against a bar of 2% and 22% for predicting no change", "least_change_taken_as_resolved": "4%"}, "mean coordination number": {"bar": "missed, with an error in a change of 13% (15% among films), against a bar of 10% and 69% for predicting no change", "least_change_taken_as_resolved": "17%"}}}, "atoms_in_the_cell": {"Al": 15, "N": 25, "O": 33, "Si": 24}, "density_g_per_cm3": 2.971, "youngs_modulus_gpa": 158.24, "mean_coordination": 4.051, "mean_bond_length_angstrom": 1.741, "formation_energy_ev_per_atom": -2.182, "static_dielectric_constant": 8.118, "refractive_index": 1.8, "tauc_gap_ev": 5.518, "bulk_modulus_gpa": 115.453, "shear_modulus_gpa": 62.223, "electronic_dielectric_constant": 3.176, "hse06_gap_between_levels_at_gamma_ev": 4.714, "failures": [], "structure_from_the_learned_potential": {"cubic_cell_side_angstrom": 10.311, "positions_angstrom": {"Al": [[0.208, 4.106, 4.67], [2.656, 3.128, 3.22], [5.265, 1.556, 10.286], [5.079, 4.342, 4.716], [7.022, 0.243, 8.037], [6.281, 8.796, 2.491], [2.256, 0.296, 8.355], [8.197, 5.263, 5.919], [6.006, 7.072, 7.458], [0.174, 7.274, 4.61], [5.853, 1.043, 3.101], [2.763, 7.713, 8.728], [1.094, 4.467, 8.017], [9.239, 4.265, 9.6], [4.691, 7.555, 4.435]], "N": [[7.639, 6.739, 6.683], [10.141, 3.153, 8.351], [9.767, 8.551, 5.715], [4.301, 3.877, 3.106], [3.044, 1.908, 7.573], [2.586, 4.269, 9.066], [1.337, 10.019, 4.359], [0.951, 0.846, 9.619], [9.332, 3.02, 3.493], [9.736, 0.341, 2.392], [3.388, 1.648, 0.005], [2.32, 2.177, 4.734], [1.32, 2.443, 1.802], [6.985, 4.726, 4.541], [8.632, 3.378, 6.027], [0.157, 7.975, 2.854], [1.76, 4.386, 6.185], [4.486, 3.329, 6.067], [6.043, 0.172, 9.532], [4.865, 9.053, 1.189], [4.87, 4.555, 0.243], [5.865, 0.832, 6.725], [2.008, 9.933, 1.647], [5.911, 9.664, 4.067], [5.204, 2.811, 8.744]], "O": [[1.307, 4.432, 3.284], [3.514, 8.285, 3.363], [8.54, 6.191, 2.754], [5.654, 2.262, 1.546], [8.525, 1.301, 8.298], [1.197, 7.965, 9.341], [7.456, 9.318, 6.926], [9.439, 7.045, 0.379], [2.81, 6.659, 7.348], [9.726, 5.661, 5.048], [3.495, 6.809, 9.989], [9.189, 2.194, 0.636], [6.059, 7.023, 3.264], [5.566, 5.424, 7.959], [10.205, 5.681, 8.672], [7.006, 0.3, 1.961], [10.095, 4.569, 0.824], [3.511, 9.355, 8.952], [10.031, 1.094, 6.213], [1.51, 9.747, 7.073], [2.417, 5.038, 1.247], [9.158, 8.142, 8.347], [5.703, 7.935, 8.932], [6.7, 4.655, 1.973], [1.799, 6.852, 4.935], [3.819, 0.646, 3.073], [3.793, 10.275, 5.594], [5.17, 8.17, 6.102], [4.154, 5.907, 5.125], [6.697, 2.128, 4.15], [7.504, 4.294, 9.453], [8.826, 10.113, 10.229], [8.001, 8.498, 1.844]], "Si": [[3.347, 5.273, 10.244], [2.816, 0.56, 4.481], [5.923, 4.41, 9.136], [7.9, 3.117, 4.44], [9.878, 2.053, 2.203], [0.738, 9.579, 2.808], [4.91, 2.111, 7.147], [5.29, 3.873, 1.751], [7.063, 5.699, 3.124], [1.087, 4.255, 1.63], [10.12, 7.257, 9.24], [8.419, 10.085, 1.467], [5.417, 9.832, 5.677], [9.603, 1.167, 9.668], [3.393, 2.807, 9.052], [3.556, 9.387, 2.188], [2.818, 2.969, 6.136], [0.451, 9.926, 5.882], [9.244, 7.365, 1.917], [2.641, 5.974, 5.925], [5.061, 9.147, 9.759], [9.359, 2.282, 7.129], [1.917, 1.107, 0.694], [8.554, 8.146, 6.836]]}}, "structure_relaxed_by_dft": {"cubic_cell_side_angstrom": 10.303, "positions_angstrom": {"Al": [[0.199, 4.105, 4.668], [2.649, 3.125, 3.214], [5.272, 1.561, 10.281], [5.068, 4.352, 4.713], [7.02, 0.242, 8.038], [6.283, 8.774, 2.494], [2.248, 0.287, 8.34], [8.187, 5.258, 5.922], [5.992, 7.058, 7.453], [0.159, 7.265, 4.586], [5.839, 1.025, 3.105], [2.751, 7.717, 8.731], [1.098, 4.475, 8.011], [9.23, 4.245, 9.6], [4.696, 7.557, 4.442]], "N": [[7.621, 6.734, 6.675], [10.139, 3.149, 8.342], [9.723, 8.557, 5.664], [4.294, 3.878, 3.106], [3.039, 1.906, 7.564], [2.588, 4.272, 9.061], [1.343, 10.003, 4.352], [0.963, 0.855, 9.609], [9.323, 3.025, 3.487], [9.734, 0.349, 2.376], [3.397, 1.654, 0.019], [2.316, 2.169, 4.725], [1.319, 2.452, 1.797], [6.974, 4.716, 4.541], [8.617, 3.372, 6.022], [0.171, 7.961, 2.824], [1.751, 4.385, 6.175], [4.48, 3.319, 6.051], [6.053, 0.17, 9.541], [4.864, 9.024, 1.193], [4.87, 4.556, 0.25], [5.865, 0.839, 6.732], [2.019, 9.933, 1.65], [5.931, 9.637, 4.076], [5.195, 2.806, 8.74]], "O": [[1.301, 4.432, 3.289], [3.514, 8.271, 3.367], [8.54, 6.183, 2.755], [5.658, 2.26, 1.552], [8.522, 1.302, 8.289], [1.192, 7.948, 9.379], [7.443, 9.322, 6.907], [9.375, 7.038, 0.353], [2.779, 6.661, 7.354], [9.712, 5.659, 5.045], [3.508, 6.815, 9.976], [9.182, 2.208, 0.618], [6.058, 7.01, 3.269], [5.544, 5.417, 7.958], [10.196, 5.677, 8.662], [6.993, 0.293, 1.96], [10.083, 4.579, 0.828], [3.508, 9.353, 8.948], [10.031, 1.092, 6.208], [1.499, 9.72, 7.066], [2.415, 5.055, 1.249], [9.178, 8.151, 8.304], [5.714, 7.932, 8.922], [6.705, 4.645, 1.974], [1.784, 6.862, 4.936], [3.841, 0.643, 3.078], [3.807, 10.266, 5.593], [5.165, 8.161, 6.113], [4.147, 5.912, 5.138], [6.686, 2.115, 4.149], [7.497, 4.28, 9.441], [8.822, 10.104, 10.217], [7.993, 8.488, 1.849]], "Si": [[3.352, 5.279, 10.238], [2.823, 0.551, 4.482], [5.912, 4.401, 9.134], [7.889, 3.104, 4.436], [9.869, 2.062, 2.192], [0.743, 9.57, 2.797], [4.9, 2.111, 7.14], [5.289, 3.869, 1.757], [7.065, 5.688, 3.128], [1.089, 4.265, 1.63], [10.101, 7.253, 9.227], [8.408, 10.078, 1.465], [5.442, 9.824, 5.686], [9.603, 1.163, 9.652], [3.384, 2.804, 9.053], [3.557, 9.366, 2.188], [2.809, 2.965, 6.124], [0.443, 9.906, 5.864], [9.235, 7.352, 1.902], [2.626, 5.979, 5.923], [5.07, 9.138, 9.761], [9.36, 2.282, 7.119], [1.925, 1.108, 0.695], [8.533, 8.14, 6.807]]}}, "run_times": ["melt and quench on the learned potential PET-MAD-S 1.6 (with VASP's single points, to correct its pressure), 6 runs (97 to 105 atoms): 5,355 to 7,822 s each on 4 vCPUs (AMD EPYC).", "r²SCAN+rVV10 relaxation in VASP, 6 runs (97 to 105 atoms): 153 to 787 s each on 16 vCPUs (AMD EPYC, Intel Xeon).", "r²SCAN response to a field in VASP, 4 runs (97 to 105 atoms): 560 to 1,214 s each on 16 vCPUs (AMD EPYC).", "r²SCAN+rVV10 force constants in VASP, 4 runs (97 to 105 atoms): 320 to 620 s each on 16 vCPUs (AMD EPYC, Intel Xeon).", "r²SCAN+rVV10 elastic constants in VASP, 6 runs (97 to 105 atoms): 544 to 832 s each on 16 vCPUs (AMD EPYC, Intel Xeon).", "HSE06 levels in VASP, 4 runs (97 to 105 atoms): 96 to 132 s each on 16 vCPUs (AMD EPYC).", "r²SCAN optical spectrum in VASP, 4 runs (97 to 105 atoms): 319 to 466 s each on 16 vCPUs (AMD EPYC, Intel Xeon)."]}